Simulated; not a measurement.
{"formula": "CaHf2Ir3", "space_group": "P4/mmm", "property": "orbital make-up of the electronic states", "method": {"name": "r²SCAN, with Löwdin's projections of the states", "program": "our DFT code", "known_error": "In our tests on 61 crystals, our DFT code and VASP agreed within 0.05 eV on a centre and 1 point on a share nine times in ten, but another choice of orbitals often changes a share by 10 to 60% of itself, and typically moves a centre by 0.1 eV, or by 0.3 for an early metal's d and 0.7 for a metal's p."}, "notes": ["Our DFT code projects the states on free atoms' orbitals, made orthogonal by Löwdin's method, and our own script averages over energy, so counts and shares are approximate.", "A shell's centre is the mean energy of the middle 80% of its filled states, over all its element's atoms, and its marks are the means around their 10% and 90% points. Its count includes its share of the bonds, so a formally empty shell has one too.", "Energies are from the Fermi level, and states are counted down to −12 eV, or −17 for Hf 5d. A shell may have gaps between its marks, so its centre is a mean and needn't be a level. Weight in a distant band can pull a mark far out, and the centre too.", "Densities of states are of both spins, and are converged to about 5%, except beside narrow peaks and in dips. Those at the Fermi level are averaged over about 0.1 eV, so beside a steep edge they take in its tail.", "The rest of the states lies in shells that aren't named, such as most elements' outer s, or in no orbital, as between the atoms. Most metals' empty p shells aren't projected on, so their neighbours' counts and shares take in part of that weight.", "The empty d shell of Ca is projected on for the shares, and not for the counts.", "The d shell of Ca is wide enough to take in part of the neighbours' states, so its weight at the Fermi level can be too high.", "These states are calculated without spin–orbit coupling, which would split Hf 5d and Ir 5d."], "caution": "The crystal's structure or ground state is in some doubt; see the notes after the results.", "structure": {"cell": {"a": 3.214, "c": 10.696}, "sites": [["Ca", "1a", 0, 0, 0], ["Hf", "2g", 0, 0, 0.3376], ["Ir", "1d", 0.5, 0.5, 0.5], ["Ir", "2h", 0.5, 0.5, 0.2005]], "relaxed_in": "r²SCAN", "starting_structure": "a calculated one from the Alexandria database"}, "values": {"filled_shells": {"Hf 5d": {"electrons_per_atom": 3.0, "centre_eV": -3.75, "lower_mark_eV": -5.6, "upper_mark_eV": -1.3}, "Ir 5d": {"electrons_per_atom": 8.1, "centre_eV": -3.16, "lower_mark_eV": -4.9, "upper_mark_eV": -1.6}}, "states_at_the_fermi_level_per_eV_per_atom": 0.42, "mean_states_per_eV_per_atom_in_ranges_from_the_fermi_level": {"−1.5 to 0 eV": 0.39, "−0.3 to 0 eV": 0.35, "0 to 0.3 eV": 0.53, "0 to 1.5 eV": 0.69}, "shares_at_the_fermi_level_percent": {"Ir 5d": 47, "Hf 5d": 24, "Ca 3d": 9, "the rest": 20}, "states_at_the_fermi_level_per_eV_per_atom_of_its_element": {"Ca 3d": 0.22, "Hf 5d": 0.3, "Ir 5d": 0.4}}, "ground_state": {"method": "r²SCAN", "program": "our DFT code", "energy_above_hull_meV_per_atom": 0, "magnetic_order": "ferromagnetic", "kind_of_order_is_decided_in_this_method": false}, "notes_on_the_results": {"notes": ["Within 1.5 eV of the Fermi level the density of states, per eV and atom and averaged over about 0.1 eV, is highest (0.90) at +1.10 eV. Within 1.5 eV of the Fermi level it is lowest (0.32) at −0.35 eV.", "The remaining notes are on the crystal's structure and ground state.", "The magnetic order is undecided, since the lowest states are too close to rank with confidence. DFT often gives a metal weak moments that the real one lacks, so this one's may not be real."]}, "run_times": {"this_property": ["Our DFT code, r²SCAN single point with density of states, 6 runs (6 atoms, 2,400-point k-mesh for the density of states, spin-polarised): from 33 s to 48 s (both of those: 484 k-points) on 16 vCPUs (AMD EPYC), summing to 4.2 min.", "Of these, the runs added for the analysis of the shells (methods run: r²SCAN) used 33 vCPU-minutes.", "Of these, the runs added for the analysis of the Fermi level (methods run: r²SCAN) used 34 vCPU-minutes.", "A calculation may also rest on runs that weren't added for it."]}}